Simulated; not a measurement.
{"formula": "SiC", "space_group": "P6_3mc", "property": "point defect", "of": {"defect": "P on C's site", "site": ["C", "2a", 0, 0, 0.297]}, "method": {"name": "r²SCAN supercell at one k-point, searched from several starting structures in PBEsol, corrected for its size, and set against HSE06's band edges", "program": "VASP 6.6.1, with our DFT code for the band edges and the permittivity, and pydefect 0.10.1 for the correction", "known_error": "Twenty donors' levels were 0.15 eV from measured ones on average, but the seven deeper than 0.1 eV were 0.4 off and the worst 1.4; formation energies were 0.5 eV off for Schottky and Frenkel pairs, nearly all in halides, and a like calculation of neutral oxygen vacancies was 0.8 eV off."}, "notes": ["The remaining notes are on the crystal's structure and ground state.", "The gap in r²SCAN is typically 20 to 30% too narrow, by our tests."], "caution": "Some of these results are doubtful; see the notes after them.", "structure": {"cell": {"a": 3.078, "c": 40.289}, "sites": [["Si", "2a", 0, 0, 0], ["Si", "2a", 0, 0, 0.125], ["Si", "2a", 0, 0, 0.2501], ["Si", "2b", "1/3", "2/3", 0.0625], ["Si", "2b", "1/3", "2/3", 0.3125], ["Si", "2b", "1/3", "2/3", 0.4376], ["Si", "2b", "1/3", "2/3", 0.6876], ["Si", "2b", "1/3", "2/3", 0.8751], ["C", "2a", 0, 0, 0.0469], ["C", "2a", 0, 0, 0.1719], ["C", "2a", 0, 0, 0.297], ["C", "2b", "1/3", "2/3", 0.1095], ["C", "2b", "1/3", "2/3", 0.3594], ["C", "2b", "1/3", "2/3", 0.4844], ["C", "2b", "1/3", "2/3", 0.7346], ["C", "2b", "1/3", "2/3", 0.9221]], "relaxed_in": "r²SCAN", "starting_structure": "a calculated one from the Materials Project"}, "values": {"host_band_gap_eV": 2.87, "stable_charges": [1, 0], "further_charges_may_be_stable": true, "transition_levels": [{"charges": "+1/0", "above_valence_band_eV": 2.8, "below_conduction_band_eV": 0.07, "kind": "shallow donor"}], "formation_energy_with_fermi_level_at_valence_band_top_eV": {"+1": -0.07, "0": 2.73}, "formation_energy_with_fermi_level_in_mid_gap_eV": 1.37, "growth_for_these_energies": {"favours_the_defect": "most", "chemical_potentials_from_elements_at_0_K_eV": {"P": -0.11, "C": -0.35}, "in_equilibrium_with": ["solid SiP from the Materials Project"]}}, "measured": ["Measured on SiC (6H, P63mc): defect level below the conduction band 0.135 eV (for P, donor, deeper of two levels).", "Measured on SiC (4H, P63mc): defect level below the conduction band 54 meV (for P, donor).", "Measured on SiC (4H, P63mc): defect level below the conduction band 93 meV, or 0.093 eV (for P, donor).", "Measured on SiC (4H, P63mc): defect level below the conduction band 120 meV (for P, donor, cubic site).", "Measured on SiC (6H, P63mc): defect level below the conduction band 110 meV, or 0.11 eV (for P, donor, cubic site)."], "ground_state": {"method": "r²SCAN", "program": "our DFT code", "energy_above_hull_meV_per_atom": 0, "magnetic_order": "none"}, "notes_on_the_results": {"notes": ["Charges from +1 to −1 were calculated, in a supercell of 288 atoms whose images lie 9.2 Å apart. There, at one mean-value k-point, away from Γ, VASP relaxed twelve defect structures with PBEsol, and then, with r²SCAN, the best at each charge that the defect held. A relaxation stops, often at its first step in the second functional, once it is predicted to gain under 4 meV more in the first or 8 meV in the second, and that gain is counted. One that runs out of steps may have up to 50 meV left. The size correction (after Kumagai and Oba) uses a static permittivity of 9.8 to 10.3 by axis. Of three sites it is on the one that is lowest at a charge of +1, by 0.03 and 0.05 eV in PBEsol. Its other charges were started only there, and on another site its levels may differ. Of the eight sites that C has, only three were calculated.", "Aligned by the mean electrostatic potential, HSE06's valence-band top lies 0.49 eV below r²SCAN's, and its conduction-band bottom 0.03 eV above r²SCAN's, whose gap is 2.35 eV with the supercell's settings. Unless it is said below, a deep level stays put while those edges move, so its depth changes by that edge's shift.", "The level (+1/0) is shallow: no deeper state of its electron was found by a search that began in PBEsol, and a hydrogen-like model with a calculated band mass of 0.51 free-electron masses binds it by roughly 0.07 eV.", "At a charge of +1, it has 4 Si at 2.12 to 2.15 Å, where C had 4 Si at 1.89 Å.", "At a charge of −1 the extra electrons spread widely from each of the search's usual starting structures that settled in PBEsol, whose conduction band lies too low. So four distorted starting structures were relaxed again at a k-point where that band lies 0.50 eV higher. None gave a settled structure with those electrons localised in the gap. A DX centre isn't ruled out.", "With the Fermi level at the valence-band top, the formation energy is 5.75 eV at a charge of −1. By these runs that charge is never stable, and in a larger cell the defect may not keep it.", "With the Fermi level less than 0.07 eV above the valence-band top its energy is below zero, so it would form until it had pushed the Fermi level back. The supercell's shape and volume were held, and the strain around this P reaches its images, so the formation energies may be too high or too low.", "Only the nearest neighbours are listed, so longer bonds may be left out. HSE06 often makes so wide a gap too narrow, by a few tenths of an eV or, in the widest, by over 2 eV, so levels may lie further from one edge or both than is given, and one just inside the true gap may be missed. The edges' error also passes into the formation energies of charged states, and of those with a shallow or localised carrier.", "The remaining notes are on the crystal's structure and ground state.", "One structure of this formula that might lie lower, SiC (a second form in space group R3m, with 98 atoms in its primitive cell), went uncalculated, so the energy above the hull may be too low."]}, "run_times": {"this_property": ["Our DFT code, r²SCAN single point (32 atoms, 64 k-points): 8 s on 4 vCPUs (AMD EPYC).", "Our DFT code, HSE06 single point (32 atoms, 64 k-points): 62 s on 16 vCPUs (AMD EPYC).", "Our DFT code, r²SCAN single point with band energies (32 atoms, 100 k-points, bands at 4 k-points): 11 s on 4 vCPUs (AMD EPYC).", "Our DFT code, r²SCAN DFPT Γ-point phonons, permittivity and Born charges with their ground state (32 atoms, 64 k-points, further k-points of its own for the field's response): 94 s on 16 vCPUs (AMD EPYC).", "pydefect, finite-size charge corrections, 12 runs: 3 to 7 s each on 4 vCPUs, summing to 54 s.", "Its runs, timed or not, include those on the perfect crystal, and any on an element, but not those behind its hull of competing phases."]}}